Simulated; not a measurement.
{"material": "amorphous Sb₄₀Se₃₄Te₂₆", "family": "infrared chalcogenide glasses", "design": {"base": "Se", "second": "Te", "second_percent": 26, "third": "Sb", "third_percent": 40, "fourth": null, "fourth_percent": 0}, "nominal_atomic_percent": {"Sb": 40.0, "Se": 34.0, "Te": 26.0}, "method": "One cell of this glass, which learned potentials quenched from the melt and DFT then relaxed. One cell's values scatter about the glass's. The melts were cooled under a load, which was chosen to bring six trial glasses near their measured densities. So fast a quench leaves more disorder than a real glass has, and the composition may really crystallise or unmix. VASP then calculated the cells in r²SCAN+rVV10 at one k-point, without spin. A cell counts as relaxed if no force is over 0.15 eV/Å. A learned potential proposes how the ions follow a strain or a field, and directions in which it slides are pinned. That can leave one cell's modulus a fifth too high. The moduli are Voigt's averages, an upper bound. Neighbours are counted within 0.4 Å of the sum of their covalent radii but not across four-membered rings, and their means are over the atoms. The mean bond length averages each kind of bond's median. The formation energy is from the elements' crystals and molecules, whose runs had their own cutoff and k-meshes, with no correction. The electrons' responses are plain r²SCAN's. The spectrum is of independent electrons on a finer mesh, with the empty bands raised by HSE06's shift. Tauc's line is fitted where α is 100,000 to 400,000 per cm. The index is at 1550 nm, from that spectrum alone. The index leaves out the defects' absorption, below the Tauc gap or under 0.25 eV in r²SCAN. A nearly gapless cell's index can be a fifth from the others'.", "check_against_measurements": {"summary": "Against measurements on chalcogenide films and glasses, this method's mean error, and its root-mean-square error in a change, were: density 3% low and 4% (32 cases, and 1 with no value); Young's modulus 14% low and 20% (32 cases); index 7% high and 11% (18 cases); dielectric constant κ 4% high and 24% (8 cases, and 2 with no value); Tauc gap 22% low and 29% (27 cases). Over amorphous materials of all sorts, they were 1% high and 2% for 50 bond lengths, and 1% high and 13% for 53 coordination numbers. Between like materials the Tauc gap did no better than predicting no change. There were too few cases to judge dielectric constant κ. No formation energy or thermal conductivity was compared.", "properties": {"density": {"bar": "met", "least_change_taken_as_resolved": "10%"}, "Young's modulus": {"bar": "missed, with an error in a change of 20%, against a bar of 13% and 44% for predicting no change", "least_change_taken_as_resolved": "22%"}, "refractive index": {"bar": "missed, with an error in a change of 11%, against a bar of 3.5% and 22% for predicting no change", "least_change_taken_as_resolved": "13%"}, "mean bond length": {"bar": "missed, with an error in a change of 2.7% among films, against a bar of 2% and 22% for predicting no change", "least_change_taken_as_resolved": "4%"}, "mean coordination number": {"bar": "missed, with an error in a change of 13% (15% among films), against a bar of 10% and 69% for predicting no change", "least_change_taken_as_resolved": "17%"}}, "failed": {"Tauc gap, between like materials": "an error in a change of 29%, against a bar of 9% and 24% for predicting no change"}}, "atoms_in_the_cell": {"Sb": 40, "Se": 34, "Te": 26}, "density_g_per_cm3": 5.511, "youngs_modulus_gpa": 23.016, "mean_coordination": 2.54, "mean_bond_length_angstrom": 2.738, "formation_energy_ev_per_atom": -0.111, "bulk_modulus_gpa": 17.079, "shear_modulus_gpa": 9.023, "failures": [], "structure_from_the_learned_potential": {"cubic_cell_side_angstrom": 14.766, "positions_angstrom": {"Sb": [[11.14, 0.539, 4.905], [11.391, 2.985, 12.423], [13.987, 7.938, 5.529], [8.118, 6.025, 12.087], [10.223, 11.447, 4.618], [12.657, 7.166, 1.655], [1.587, 6.711, 1.196], [13.789, 4.053, 4.437], [6.79, 0.709, 1.445], [9.894, 9.448, 13.903], [13.499, 13.436, 1.985], [4.521, 3.889, 11.424], [7.662, 7.155, 1.082], [7.713, 12.936, 14.309], [14.606, 13.235, 10.926], [2.466, 14.168, 0.509], [0.27, 0.713, 6.663], [14.326, 5.62, 8.513], [3.119, 7.76, 8.309], [4.024, 1.925, 8.018], [6.902, 12.196, 9.696], [4.678, 10.909, 1.431], [3.89, 3.771, 1.041], [14.55, 10.763, 14.303], [14.274, 1.993, 14.34], [4.3, 12.276, 6.824], [9.921, 3.783, 2.46], [5.223, 14.637, 12.047], [12.239, 12.768, 7.798], [14.663, 2.55, 10.388], [4.366, 7.413, 13.447], [1.982, 10.267, 11.269], [8.116, 8.679, 4.347], [3.209, 8.513, 4.599], [11.631, 7.928, 11.969], [13.162, 9.428, 9.851], [3.361, 0.44, 4.329], [7.521, 8.975, 8.082], [10.681, 5.014, 9.069], [8.023, 2.8, 7.287]], "Se": [[2.087, 12.751, 12.144], [7.858, 0.168, 12.051], [2.795, 9.511, 13.694], [12.565, 11.161, 1.171], [4.485, 10.696, 4.09], [0.852, 5.995, 6.164], [10.391, 9.257, 3.093], [7.257, 11.464, 7.218], [2.884, 5.21, 2.943], [5.286, 1.464, 14.165], [2.007, 2.464, 5.874], [2.018, 13.351, 5.81], [9.045, 5.143, 7.022], [4.608, 13.376, 9.281], [4.464, 13.746, 2.107], [12.194, 6.14, 4.434], [12.448, 1.176, 10.859], [7.832, 6.221, 3.541], [5.519, 12.17, 13.167], [5.797, 2.041, 10.094], [2.538, 5.509, 13.661], [14.291, 5.126, 1.411], [11.031, 10.865, 9.059], [12.242, 2.568, 2.759], [13.14, 11.221, 12.064], [1.132, 0.513, 9.123], [1.959, 9.515, 6.705], [13.419, 14.302, 14.268], [9.594, 7.189, 10.136], [12.417, 7.289, 8.004], [9.526, 8.488, 6.512], [9.952, 13.79, 6.824], [1.246, 12.419, 1.953], [1.331, 1.833, 12.478]], "Te": [[0.957, 7.335, 10.366], [10.262, 13.581, 2.71], [7.45, 8.802, 12.675], [5.674, 7.652, 6.466], [6.563, 4.837, 14.681], [5.705, 14.451, 5.696], [4.832, 7.953, 1.462], [12.954, 11.551, 5.326], [6.006, 5.953, 10.251], [7.475, 11.011, 1.666], [9.095, 3.275, 10.765], [1.369, 1.763, 1.763], [8.668, 1.835, 4.613], [4.417, 9.582, 10.032], [8.686, 14.409, 9.609], [10.567, 5.784, 0.256], [13.992, 8.021, 13.867], [9.329, 1.862, 0.515], [2.679, 4.139, 9.286], [13.07, 5.132, 11.67], [5.529, 3.862, 6.609], [12.8, 2.884, 6.922], [9.852, 12.001, 12.78], [0.439, 11.61, 8.694], [5.531, 2.666, 3.141], [0.623, 8.919, 3.158]]}}, "structure_relaxed_by_dft": {"cubic_cell_side_angstrom": 14.852, "positions_angstrom": {"Sb": [[11.219, 0.361, 5.009], [11.41, 3.239, 12.688], [14.624, 8.539, 6.035], [8.181, 6.23, 12.15], [10.381, 11.413, 4.847], [12.601, 7.193, 2.022], [1.504, 6.717, 1.219], [13.849, 4.075, 4.084], [6.76, 0.735, 1.391], [9.276, 9.692, 14.468], [13.554, 13.585, 1.902], [4.599, 3.979, 11.337], [7.989, 6.898, 1.077], [7.759, 13.199, 14.231], [14.792, 13.292, 11.031], [2.451, 14.179, 0.546], [0.229, 1.101, 6.54], [14.405, 5.576, 8.439], [3.104, 7.658, 8.344], [4.093, 1.936, 7.952], [6.89, 12.124, 9.779], [4.715, 10.724, 1.217], [3.836, 3.745, 1.129], [14.551, 10.902, 14.316], [14.478, 2.036, 14.339], [4.347, 12.449, 6.839], [10.141, 3.679, 2.471], [5.138, 14.76, 12.107], [12.358, 12.754, 8.064], [0.012, 2.682, 10.531], [4.421, 7.334, 13.632], [1.987, 10.204, 11.358], [8.182, 8.603, 4.274], [3.382, 8.563, 4.457], [11.659, 7.993, 12.248], [13.116, 9.349, 9.999], [3.419, 0.43, 4.305], [7.433, 8.96, 8.01], [10.744, 5.152, 9.202], [8.232, 2.746, 7.376]], "Se": [[2.171, 12.721, 12.208], [7.789, 0.208, 12.111], [2.907, 9.521, 13.833], [12.571, 11.331, 1.098], [4.219, 10.893, 3.847], [0.872, 6.148, 6.226], [10.542, 9.289, 3.179], [7.389, 11.487, 7.295], [2.817, 5.227, 2.997], [5.183, 1.474, 14.25], [2.22, 2.641, 5.821], [2.119, 13.559, 5.974], [9.274, 5.082, 7.024], [4.645, 13.409, 9.316], [4.459, 13.748, 2.106], [11.983, 5.858, 4.27], [12.549, 1.51, 11.059], [8.08, 6.082, 3.544], [5.57, 12.307, 13.174], [5.828, 2.06, 10.135], [2.429, 5.476, 13.931], [14.236, 5.178, 1.353], [11.053, 10.737, 9.066], [12.411, 2.345, 2.617], [13.172, 11.36, 12.08], [0.896, 0.717, 9.042], [2.18, 9.64, 6.658], [13.623, 14.439, 14.264], [9.665, 7.356, 10.177], [12.44, 7.22, 8.034], [9.483, 8.452, 6.5], [10.075, 13.743, 6.951], [1.142, 12.556, 2.079], [1.479, 1.732, 12.503]], "Te": [[1.011, 7.292, 10.313], [10.182, 13.515, 2.923], [7.186, 8.988, 12.717], [5.636, 7.649, 6.242], [6.536, 4.865, 14.625], [5.795, 14.577, 5.661], [4.957, 7.888, 1.553], [13.143, 11.767, 5.508], [6.189, 5.976, 10.188], [7.609, 11.064, 1.59], [9.107, 3.41, 11.07], [1.403, 1.779, 1.746], [8.817, 1.809, 4.7], [4.402, 9.512, 10.079], [8.661, 14.364, 9.724], [10.614, 5.728, 0.292], [14.074, 8.154, 13.976], [9.32, 1.868, 0.443], [2.772, 4.186, 9.175], [13.007, 5.517, 11.782], [5.755, 3.852, 6.688], [12.93, 3.021, 6.778], [9.885, 11.999, 12.927], [0.532, 11.674, 8.822], [5.6, 2.706, 3.204], [0.349, 8.892, 3.325]]}}, "run_times": ["melt and quench on a learned NEP in LAMMPS, and an anneal on PET-MAD-S 1.6, 6 runs (100 atoms): 726 to 992 s each on 4 vCPUs (AMD EPYC, Intel Xeon).", "r²SCAN+rVV10 relaxation in VASP, 5 runs (100 atoms): 873 to 3,159 s each on 16 vCPUs (AMD EPYC, Intel Xeon).", "r²SCAN response to a field in VASP, with no result, 2 runs: 4,052 to 7,042 s each on 16 vCPUs (AMD EPYC, Intel Xeon).", "r²SCAN+rVV10 elastic constants in VASP, 5 runs (100 atoms): 986 to 1,616 s each on 16 vCPUs (AMD EPYC, Intel Xeon).", "HSE06 levels in VASP, 3 runs (100 atoms): 212 to 294 s each on 16 vCPUs (AMD EPYC, Intel Xeon).", "r²SCAN optical spectrum in VASP, 3 runs (100 atoms): 437 to 560 s each on 16 vCPUs (Intel Xeon).", "r²SCAN response to a field in VASP (100 atoms): 3,354 s on 16 vCPUs (Intel Xeon).", "r²SCAN+rVV10 force constants in VASP (100 atoms): 569 s on 16 vCPUs (Intel Xeon)."]}